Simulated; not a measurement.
{"formula": "FeGaCl6", "space_group": "Cm", "property": "Bader charges", "method": {"name": "r²SCAN+U+rVV10 (U = 2.5 eV on Fe), with Bader's analysis of the density", "program": "our DFT code", "known_error": "In our tests on over 100 crystals, our DFT code's and VASP's mean charges of an element differed by 0.01 e in the median, and by about 0.3 e at most, in perchlorates, where our DFT code's match a calculation with all the electrons."}, "notes": ["Sites are numbered by element in the order of the structure's list, and are given only where an element's atoms differ by 0.05 e or more.", "A Bader charge is not an oxidation state: in a salt it's usually smaller, and in an alloy it also counts how the atoms share the space.", "Our own script averages the atoms' charges, and gives any maximum of the density on a bond between two like atoms of a non-metal or metalloid to those atoms.", "The remaining notes are on the crystal's structure and ground state.", "In our tests on five chlorides and bromides, the gap in r²SCAN with a U was up to 1.5 eV too narrow.", "r²SCAN+U+rVV10 can choose the wrong magnetic order, or give one to a crystal that really has none."], "values": {"mean_charges_e": {"Fe": 1.61, "Ga": 1.64, "Cl": -0.54}, "charges_of_unlike_sites_e": {"Cl1": -0.56, "Cl2": -0.54, "Cl3": -0.5, "Cl4": -0.54, "Cl5": -0.55}, "mean_basin_volumes_Å3": {"Fe": 11.2, "Ga": 10.9, "Cl": 32.9}}, "structure": {"cell": {"a": 11.925, "b": 6.742, "c": 6.931, "beta": 125.12}, "sites": [["Fe", "2a", 0, 0, 0], ["Ga", "2a", 0.3164, 0, 0.4648], ["Cl", "2a", 0.3563, 0, 0.8063], ["Cl", "2a", 0.4774, 0, 0.4211], ["Cl", "2a", 0.8252, 0, 0.0115], ["Cl", "2a", 0.9695, 0, 0.6619], ["Cl", "4b", 0.1598, 0.243, 0.2415]], "relaxed_in": "r²SCAN+U+rVV10 (U = 2.5 eV on Fe)", "starting_structure": "a calculated one from the Open Quantum Materials Database"}, "ground_state": {"method": "r²SCAN+U+rVV10", "program": "our DFT code", "energy_above_hull_meV_per_atom": 56, "magnetic_order": "antiferromagnetic"}, "notes_on_the_results": {"notes": ["The basins leave out 4% of the cell, where the density is under 0.001 electrons per bohr³."]}, "run_times": {"this_property": ["Our DFT code, r²SCAN+U+rVV10 single point with Bader charges (16 atoms, 90 k-points, spin-polarised): 33 s on 16 vCPUs (Intel Xeon)."]}}